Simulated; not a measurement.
{"material": "amorphous SiO₂/largely crystalline HfO₂ with an oxide layer of 75% Eu and 25% La", "family": "dipole layers between amorphous silica and largely crystalline hafnia", "design": {"dopant": "Eu", "codopant": "La", "share": 25}, "added_cations_1e14_per_cm2": {"Eu": 5.44, "La": 1.81}, "method": "Learned potentials made this structure. NEP89 quenched the two films, and PET-MAD relaxed them, and then, with every mass set to 25 u, melted the middle of the stack at 5000 K, held it at 3200 K for 4.5 ps, cooled it to 1400 K in 9 ps and then to 100 K, and relaxed it. r²SCAN in VASP at 420 eV (PAW, Γ point, dipole correction) then relaxed it for up to 12 steps, towards 0.12 eV/Å. Atoms tagged 0 stayed where the potentials put them, and those tagged 2 moved as one body. A threshold shift is the vacuum step of a blank, which is the same stack with a layer of HfO₂, less this stack's. The learned potential is poor for open 4f shells, so it melted Y in place of Eu, and only the DFT relaxation tells the two apart. There Eu is trivalent, with its 4f electrons held in the core, so their levels are left out of the gap. Our DFT code has no PAW file of Eu, Gd or Yb with 4f in the core, so VASP calculated these cells. The undoped ones are our DFT code's.", "check_against_measurements": "This method missed its check: for six elements, differences between mean shifts were 0.32 V off, where 0.25 was allowed and predicting no change gives 0.44. That supports a large change's direction, and not its size. The other quantities are unchecked. No measured shift was compared for Eu.", "limits": "There is no silicon channel, gate metal or fixed charge, and the layer was put at the interface by hand. The potentials have no explicit long-range electrostatics. PET-MAD's energies favour large dipoles more than r²SCAN's do, so it probably exaggerates differences between layers. The slab's free faces can set its gap. The melt's height is fixed by an assumed volume for each oxide, which the added thickness mostly repeats.", "note": "This is one small glass. Its step scatters from glass to glass by 0.6 to 1.2 V, depending on the layer, so only the mean of many is a prediction. A state's shares are of its weight inside VASP's PAW spheres, and another division would give other shares.", "zero_of_the_shifts": "The blank only adds HfO₂ to HfO₂, which should shift nothing, yet its vacuum step lies 0.26 ± 0.05 V from that of the stack with no layer, for an unknown cause. So the zero of these shifts is unsure by about that much, and those from the blank were mostly more negative than the measured ones.", "threshold_shift_of_all_cells_V": {"mean": -0.453, "standard_error": 0.068, "cells": 128, "mean_from_the_stack_with_no_layer": -0.188}, "r2SCAN": {"vacuum_step_hafnia_less_silica_eV": -0.491, "slab_gap_eV": 3.683, "highest_filled_state_shares": {"O": 0.95, "Si": 0.0, "Hf": 0.05, "La": 0.0, "Eu": 0.0}, "lowest_empty_state_shares": {"O": 0.15, "Si": 0.02, "Hf": 0.02, "La": 0.33, "Eu": 0.48}, "threshold_shift_V": -1.211, "largest_force_left_eV_per_angstrom": 0.306, "dopants": {"Eu": {"effective_coordination_number": 4.68, "oxygen_bond_angstrom": 2.273, "share_of_its_oxygens_on_Si": 0.55, "share_of_its_oxygens_on_Hf": 0.45}, "La": {"effective_coordination_number": 4.52, "oxygen_bond_angstrom": 2.375, "share_of_its_oxygens_on_Si": 0.91, "share_of_its_oxygens_on_Hf": 0.0}}, "Si_O_Si_bridges": 39, "oxygens_on_one_Si": 18, "O_O_bonds": 0}, "structure_from_the_learned_potentials": {"cell_angstrom": [10.5, 10.5, 29.0], "elements": "O O O O O Si Si Si Si O Si Si O O O O O O O O Si Si O O Si Si O O O O Si O O Si Si O O Si O O Si Si Si Si O Si O O O O O O Si Si O O O Si O O O O O Si O O O O O Si O O Hf O Hf Hf Hf Hf O O O O O O O O O O O Hf O O O O O O O O O O O O O O Hf Hf Hf O O O O O Hf Hf Hf O O O O O Hf Hf Hf Hf Hf Hf O Hf O Hf Hf O O O O O Hf Hf O O Hf O O O La O O O O O Eu O Eu La O Eu O O Eu Eu O O O Eu", "tags": "01101001111001001110010101100011110000111111101110000111000000000011100122111121112121122122212112121221121221212121121212212222112211112122211211111111111111111111", "positions_angstrom": [[1.5, 6.109, 8.412], [8.628, 1.433, 12.022], [6.482, 5.005, 12.21], [9.453, 1.032, 5.085], [1.139, 6.878, 11.961], [4.208, 8.184, 6.09], [9.647, 2.476, 5.88], [8.267, 4.566, 9.184], [7.82, 8.501, 16.397], [4.51, 9.69, 10.939], [7.05, 5.331, 16.326], [3.072, 6.487, 8.278], [7.533, 4.379, 7.781], [9.77, 5.044, 8.88], [8.498, 3.562, 5.466], [2.8, 2.696, 7.404], [0.224, 2.568, 10.829], [2.534, 1.998, 14.438], [5.509, 2.553, 14.446], [9.347, 2.106, 7.443], [7.524, 4.675, 6.195], [9.258, 1.947, 10.633], [7.769, 8.031, 7.523], [1.609, 0.597, 12.025], [6.704, 9.218, 7.553], [10.481, 6.48, 8.645], [8.786, 6.546, 12.041], [3.265, 4.152, 5.32], [8.193, 6.123, 5.81], [9.105, 8.671, 5.283], [2.326, 3.352, 13.654], [3.667, 4.335, 13.989], [0.492, 6.811, 16.508], [1.678, 1.914, 11.161], [9.963, 10.041, 5.596], [0.976, 9.902, 5.077], [5.645, 8.907, 6.368], [2.952, 1.328, 8.268], [6.028, 1.256, 10.606], [1.077, 4.303, 13.933], [7.254, 6.21, 11.472], [5.265, 8.672, 11.998], [10.13, 7.369, 11.54], [4.774, 3.846, 15.134], [5.751, 8.424, 18.76], [2.338, 2.895, 5.847], [10.081, 8.866, 12.169], [3.584, 6.53, 9.813], [6.374, 7.589, 11.476], [3.351, 7.867, 7.443], [0.69, 3.065, 5.715], [9.98, 10.101, 7.218], [4.397, 5.188, 5.958], [5.296, 0.091, 9.77], [6.037, 9.327, 9.031], [4.211, 3.452, 16.602], [5.934, 4.643, 5.755], [2.359, 10.478, 5.692], [3.961, 5.355, 7.526], [3.424, 9.337, 5.27], [2.252, 0.192, 7.324], [2.692, 1.472, 5.097], [4.458, 0.77, 8.532], [8.807, 7.499, 6.416], [10.143, 7.243, 7.28], [4.354, 6.725, 5.343], [10.135, 7.426, 9.91], [9.22, 0.705, 9.588], [2.347, 1.618, 9.723], [9.003, 0.622, 8.0], [7.481, 0.161, 7.57], [0.723, 8.491, 18.431], [3.886, 4.994, 23.494], [5.036, 3.242, 23.919], [7.697, 8.461, 19.742], [5.317, 3.268, 18.516], [1.652, 8.482, 16.424], [0.178, 10.355, 18.706], [10.286, 3.252, 23.923], [4.177, 0.021, 16.369], [8.505, 8.73, 17.852], [3.817, 9.989, 19.483], [2.594, 3.25, 23.87], [6.618, 3.288, 20.138], [5.357, 4.994, 22.105], [4.238, 5.905, 19.266], [6.743, 4.754, 17.859], [5.356, 8.495, 22.103], [10.283, 10.251, 23.918], [5.376, 10.368, 18.112], [7.841, 10.25, 23.869], [7.883, 8.499, 21.911], [5.357, 1.497, 22.1], [6.724, 1.693, 17.946], [2.591, 10.247, 23.866], [9.154, 6.861, 19.8], [0.039, 2.981, 16.483], [2.635, 1.502, 21.911], [3.931, 3.247, 19.964], [2.634, 8.501, 21.906], [9.364, 1.475, 18.199], [5.033, 10.246, 23.916], [5.031, 6.744, 23.918], [5.758, 5.116, 15.363], [0.264, 6.577, 18.622], [1.222, 10.252, 22.393], [2.879, 1.333, 19.881], [7.884, 4.998, 21.914], [10.282, 6.748, 23.919], [1.469, 4.817, 18.237], [7.839, 6.752, 23.869], [8.677, 8.826, 15.08], [6.475, 3.246, 22.394], [8.002, 1.462, 19.783], [1.225, 3.252, 22.395], [1.37, 3.224, 20.319], [8.211, 4.366, 15.666], [7.886, 1.501, 21.912], [9.073, 10.171, 19.968], [7.843, 3.25, 23.87], [2.694, 4.866, 19.867], [3.884, 8.495, 23.492], [9.134, 8.499, 23.497], [7.991, 5.073, 19.729], [6.471, 6.746, 22.394], [9.137, 4.998, 23.498], [2.59, 6.751, 23.862], [3.889, 1.496, 23.494], [6.579, 10.425, 20.081], [0.12, 3.243, 18.62], [6.472, 10.247, 22.393], [0.106, 8.501, 22.107], [4.207, 1.574, 18.3], [9.11, 3.272, 19.994], [1.628, 6.64, 20.171], [6.761, 6.662, 20.313], [9.138, 1.501, 23.498], [3.883, 7.888, 19.307], [0.107, 1.505, 22.107], [2.635, 4.996, 21.909], [1.22, 6.75, 22.39], [1.498, 1.638, 18.426], [3.977, 7.888, 12.601], [0.105, 5.0, 22.105], [6.639, 2.678, 12.265], [2.493, 3.135, 11.985], [6.552, 9.568, 16.429], [8.291, 3.221, 10.147], [1.346, 10.488, 20.305], [3.218, 7.946, 17.517], [1.916, 9.057, 12.539], [7.743, 1.054, 14.587], [8.465, 9.93, 13.262], [3.233, 5.811, 11.814], [2.016, 8.76, 14.547], [10.394, 4.925, 15.639], [1.001, 10.347, 16.708], [9.438, 4.972, 18.147], [2.544, 1.471, 16.495], [5.626, 0.305, 14.843], [7.46, 5.737, 9.934], [7.42, 6.893, 16.341], [6.135, 9.616, 13.042], [8.443, 2.16, 16.291]]}, "structure_after_r2SCAN": {"cell_angstrom": [10.5, 10.5, 29.0], "elements": "O O O O O Si Si Si Si O Si Si O O O O O O O O Si Si O O Si Si O O O O Si O O Si Si O O Si O O Si Si Si Si O Si O O O O O O Si Si O O O Si O O O O O Si O O O O O Si O O Hf O Hf Hf Hf Hf O O O O O O O O O O O Hf O O O O O O O O O O O O O O Hf Hf Hf O O O O O Hf Hf Hf O O O O O Hf Hf Hf Hf Hf Hf O Hf O Hf Hf O O O O O Hf Hf O O Hf O O O La O O O O O Eu O Eu La O Eu O O Eu Eu O O O Eu", "tags": "01101001111001001110010101100011110000111111101110000111000000000011100122111121112121122122212112121221121221212121121212212222112211112122211211111111111111111111", "positions_angstrom": [[1.5, 6.109, 8.412], [8.558, 1.473, 12.041], [6.299, 4.961, 12.182], [9.453, 1.032, 5.085], [0.903, 6.752, 12.005], [4.208, 8.184, 6.09], [9.647, 2.476, 5.88], [8.207, 4.582, 9.208], [7.295, 8.643, 16.411], [4.339, 9.562, 10.819], [6.511, 5.468, 16.366], [3.072, 6.487, 8.278], [7.533, 4.379, 7.781], [9.723, 5.068, 8.927], [8.498, 3.562, 5.466], [2.8, 2.696, 7.404], [0.128, 2.571, 10.723], [2.538, 1.848, 14.328], [5.279, 2.737, 14.604], [9.347, 2.106, 7.443], [7.524, 4.675, 6.195], [9.147, 1.959, 10.632], [7.769, 8.031, 7.523], [1.468, 0.59, 11.949], [6.704, 9.218, 7.553], [10.471, 6.483, 8.656], [8.604, 6.466, 12.011], [3.265, 4.152, 5.32], [8.193, 6.123, 5.81], [9.105, 8.671, 5.283], [2.093, 3.21, 13.612], [3.289, 4.35, 13.961], [-0.086, 6.794, 16.466], [1.559, 1.901, 11.088], [9.963, 10.041, 5.596], [0.976, 9.902, 5.077], [5.645, 8.907, 6.368], [2.952, 1.328, 8.268], [5.923, 1.127, 10.744], [0.714, 3.924, 13.979], [7.066, 6.169, 11.453], [5.005, 8.574, 11.957], [9.937, 7.311, 11.538], [4.36, 3.967, 15.175], [5.216, 8.459, 18.595], [2.338, 2.895, 5.847], [9.842, 8.79, 12.194], [3.589, 6.544, 9.804], [6.218, 7.565, 11.504], [3.351, 7.867, 7.443], [0.69, 3.065, 5.715], [9.98, 10.101, 7.218], [4.397, 5.188, 5.958], [5.229, 0.03, 9.79], [6.037, 9.317, 9.03], [3.683, 3.541, 16.586], [5.934, 4.643, 5.755], [2.359, 10.478, 5.692], [3.961, 5.355, 7.526], [3.424, 9.337, 5.27], [2.252, 0.192, 7.324], [2.692, 1.472, 5.097], [4.458, 0.77, 8.532], [8.807, 7.499, 6.416], [10.143, 7.243, 7.28], [4.354, 6.725, 5.343], [10.063, 7.428, 9.907], [9.133, 0.703, 9.597], [2.319, 1.628, 9.7], [9.003, 0.622, 8.0], [7.481, 0.161, 7.57], [0.101, 8.451, 18.407], [3.14, 4.971, 23.437], [4.29, 3.22, 23.862], [7.054, 8.476, 19.717], [4.597, 3.298, 18.521], [1.067, 8.452, 16.452], [-0.549, 10.294, 18.651], [9.54, 3.229, 23.866], [3.594, -0.002, 16.368], [7.982, 8.938, 17.86], [3.187, 9.951, 19.421], [1.848, 3.227, 23.812], [5.884, 3.315, 20.117], [4.61, 4.971, 22.048], [3.509, 5.869, 19.245], [6.116, 4.776, 17.839], [4.609, 8.473, 22.045], [9.536, 10.228, 23.86], [4.747, 10.429, 18.058], [7.094, 10.227, 23.811], [7.136, 8.476, 21.854], [4.611, 1.474, 22.043], [6.012, 1.733, 17.958], [1.845, 10.224, 23.808], [8.4, 6.89, 19.675], [-0.638, 2.892, 16.459], [1.889, 1.479, 21.853], [3.165, 3.228, 19.905], [1.887, 8.478, 21.848], [8.655, 1.445, 18.175], [4.287, 10.223, 23.858], [4.284, 6.721, 23.86], [5.202, 5.334, 15.404], [-0.439, 6.555, 18.564], [0.475, 10.229, 22.335], [2.173, 1.257, 19.843], [7.138, 4.975, 21.856], [9.536, 6.726, 23.862], [0.768, 4.768, 18.137], [7.093, 6.73, 23.811], [8.211, 8.871, 15.109], [5.728, 3.223, 22.336], [7.31, 1.446, 19.765], [0.478, 3.23, 22.337], [0.611, 3.24, 20.274], [7.656, 4.519, 15.644], [7.14, 1.479, 21.855], [8.395, 10.188, 20.007], [7.097, 3.227, 23.812], [1.937, 4.849, 19.814], [3.138, 8.472, 23.434], [8.388, 8.476, 23.439], [7.281, 5.066, 19.703], [5.724, 6.723, 22.336], [8.391, 4.976, 23.44], [1.844, 6.728, 23.804], [3.143, 1.473, 23.436], [5.89, 10.423, 20.041], [-0.594, 3.201, 18.603], [5.726, 10.224, 22.336], [-0.641, 8.478, 22.049], [3.514, 1.582, 18.275], [8.371, 3.24, 19.954], [0.763, 6.506, 20.168], [6.02, 6.68, 20.26], [8.392, 1.478, 23.44], [3.438, 7.873, 19.234], [-0.639, 1.482, 22.049], [1.889, 4.973, 21.851], [0.473, 6.727, 22.332], [0.785, 1.603, 18.418], [3.718, 7.782, 12.535], [-0.641, 4.977, 22.047], [6.54, 2.648, 12.394], [2.334, 3.116, 11.943], [6.062, 9.76, 16.363], [8.187, 3.231, 10.146], [0.639, 10.444, 20.247], [2.628, 7.913, 17.517], [1.667, 9.02, 12.572], [7.208, 1.122, 14.35], [8.051, 9.872, 13.203], [3.001, 5.717, 11.736], [1.654, 8.774, 14.624], [9.941, 4.854, 15.57], [0.353, 10.301, 16.678], [8.757, 4.937, 18.169], [1.879, 1.441, 16.462], [4.932, 0.384, 14.715], [7.328, 5.737, 9.908], [6.878, 7.034, 16.465], [5.727, 9.539, 13.062], [7.673, 2.218, 16.238]]}, "run_times": ["melt and quench of 2 cells with the learned potential PET-MAD, 64 runs (164 atoms): 1,841 to 7,386 s each on 4 vCPUs (AMD EPYC, Intel Xeon).", "r²SCAN relaxation in VASP, 128 runs (164 atoms): 1,684 to 7,032 s each on 16 vCPUs (AMD EPYC, Intel Xeon).", "HSE06 single point in VASP, 4 runs (164 atoms): 1,469 to 5,395 s each on 16 vCPUs (AMD EPYC, Intel Xeon)."]}